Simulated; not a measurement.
{"formula": "Sc3SiSe2", "space_group": "Immm", "property": "relaxed structure and formation energy", "method": {"name": "r²SCAN", "program": "dft", "known_error": "On compounds other than oxides and halides in our tests, it missed measured formation enthalpies by 0.06 eV per atom and volumes by 1.6% on average. Its competing phases and elements may have used one too. Put on one zero, their energies agreed within 0.13 meV per atom in nine of ten, but about one magnetic run in fifty ended in another state."}, "notes": ["A learned potential took the relaxation's first steps, and DFT finished it. No distortion of lower symmetry was looked for, except any that an order of spins or orbitals brings, so the crystal may be unstable against one.", "The hull is built from a list of measured and predicted phases of these elements, in the same method. Most of those were relaxed by a learned potential and then loosely by DFT, which in a few left the potential's cell as it was.", "In our tests the cohesive energies of 22 transition metals missed by 0.4 eV per atom on average, and a compound carries its elements' errors in proportion.", "The states at the Fermi level are averaged over about 0.1 eV.", "A label such as Sc1 counts that element's sites, in the structure's order.", "The formation energy is relative to hcp Sc (ferromagnetic in r²SCAN, unlike the real metal; the moments lower it by about 40 meV per atom), diamond Si and trigonal Se."], "structure": {"cell": {"a": 3.857, "b": 5.446, "c": 11.713}, "sites": [["Sc", "2a", 0, 0, 0], ["Sc", "4i", 0, 0, 0.3441], ["Si", "2d", 0.5, 0, 0.5], ["Se", "4j", 0.5, 0, 0.1694]], "relaxed_in": "r²SCAN", "before_relaxation": {"source": "a calculated one from the Alexandria database", "space_group": "Immm", "cell": {"a": 3.866, "b": 5.459, "c": 11.687}, "sites": [["Sc", "2a", 0, 0, 0], ["Sc", "4i", 0, 0, 0.3435], ["Si", "2d", 0.5, 0, 0.5], ["Se", "4j", 0.5, 0, 0.1695]]}}, "values": {"formation_energy_eV_per_atom": -1.542, "energy_above_hull_meV_per_atom": 0, "cohesive_energy_eV_per_atom": 5.18, "band_gap_eV": 0.0, "states_at_fermi_level_per_eV_per_atom": 0.32, "unenhanced_sommerfeld_coefficient_mJ_per_K2_per_mol_of_atoms": 0.75, "density_g_per_cm3": 4.33, "volume_Å3_per_atom": 20.5, "magnetic_order": "none", "dimensions_of_bonding": 3, "is_polar": false, "nearest_neighbours_Å": {"Sc–Si": 2.66, "Sc–Se": 2.73}, "neighbours": {"Sc1": "2 Si at 2.72 Å and 4 Se at 2.77 Å", "Sc2": "2 Si at 2.66 Å and 4 Se (2 at 2.73 and 2 at 2.81 Å)", "Si": "6 Sc (4 at 2.66 and 2 at 2.72 Å) [octahedron, angles 87 to 93°]", "Se": "6 Sc (2 at 2.73, 2 at 2.77 and 2 at 2.81 Å) [SeSc₆ octahedron]"}, "shortest_distances_of_other_pairs_Å": {"Sc–Sc": 3.65, "Si–Si": 3.86}, "lowest_mixture_of_other_formulas": [{"formula": "Sc4SiSe3", "space_group": "P2/c", "share_of_atoms": 0.889, "formation_energy_eV_per_atom": -1.625, "structure_is_by_analogy": true}, {"formula": "ScSi", "space_group": "Cmcm", "share_of_atoms": 0.111, "formation_energy_eV_per_atom": -0.87, "structure_is_from": "the Materials Project"}], "energy_above_that_mixture_meV_per_atom": -1}, "notes_on_the_results": {"notes": ["Another structure of this formula, one from Alexandria in space group C2/c, lies 2 meV per atom below the crystal, which counts as a tie, and has nearly the same volume.", "No lower state came from starting with parallel spins."]}, "run_times": {"relaxation_and_ground_state": ["The learned potential PET-MAD, first guess at the structure, which DFT may not use (6 atoms): 8 s on 4 vCPUs (Intel Xeon).", "r²SCAN single point, 5 runs (6 atoms): from 8 s (243 k-points, light settings) to 18 s (960 k-points) on 4 vCPUs (AMD EPYC), summing to 59 s.", "r²SCAN relaxation (6 atoms, 320 k-points, 5 steps): 18 s on 4 vCPUs (AMD EPYC).", "r²SCAN single point with band energies (6 atoms, 432 k-points, bands at 307 k-points): 10 s on 16 vCPUs (AMD EPYC).", "Together these used 8.3 vCPU-minutes."]}}